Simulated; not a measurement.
{"formula": "Cu3NbS4", "space_group": "P-43m", "property": "relaxed structure and ground state", "method": {"name": "r²SCAN+rVV10", "program": "dft", "in_general": "The crystal is relaxed with density functional theory in a plane-wave PAW code, using r²SCAN+rVV10, with spin. That is r²SCAN, a meta-GGA functional, with the nonlocal rVV10 term for dispersion forces. DFT starts from a learned potential's guess (PET-MAD or PET-OMat) where that lies near the starting structure, and from the starting structure too where the guess goes far. A few collinear magnetic orders are tried wherever a moment survives, and the relaxation keeps the starting symmetry unless such an order lowers it. All this is at 0 K, for perfectly ordered crystals, without zero-point energy, spin–orbit coupling or a Hubbard U."}, "structure": {"cell": {"a": 5.441}, "sites": [["Cu", "3c", 0, 0.5, 0.5], ["Nb", "1b", 0.5, 0.5, 0.5], ["S", "4e", 0.2545, 0.2545, 0.2545]], "relaxed_in": "r²SCAN+rVV10", "starting_structure": "a measured one from the Crystallography Open Database", "before_relaxation": {"space_group": "P-43m", "cell": {"a": 5.5}, "sites": [["Cu", "3c", 0, 0.5, 0.5], ["Nb", "1b", 0.5, 0.5, 0.5], ["S", "4e", 0.2574, 0.2574, 0.2574]]}}, "values": {"volume_Å3_per_atom": 20.13, "density_g_per_cm3": 4.25, "formation_energy_eV_per_atom": -0.69, "cohesive_energy_eV_per_atom": 4.62, "band_gap_eV": 1.8, "least_direct_gap_eV": 2.24, "magnetic_order": "none"}, "measured": ["Measured at 294 K: a = 5.500 Å (Kars et al., Acta Crystallographica E, 2005; COD 2206580). The relaxed volume is 3.2% smaller. In the measured cell, the relaxed fractional coordinates put every atom within 0.03 Å of its measured place."], "notes_on_the_results": {"notes": ["Relaxed Cu₃NbS₄: space group P-43m, 8 atoms in the primitive cell, 20.13 Å³ per atom, 4.25 g/cm³", "Neighbours: Cu has 4 S at 2.34 Å and 2 Nb at 2.72 Å [CuS₄ tetrahedron]. Nb has 4 S at 2.31 Å and 6 Cu at 2.72 Å [NbS₄ tetrahedron]. S has 1 Nb at 2.31 Å and 3 Cu at 2.34 Å. The shortest Cu–Cu distance is 3.85 Å.", "Formation energy: −0.690 eV per atom, from fcc Cu (space group Fm-3m), bcc Nb (space group Im-3m) and orthorhombic S₈ (space group Fddd).", "Magnetism: no moments survive from a start with parallel spins.", "Band gap (r²SCAN+rVV10): 1.80 eV, indirect, from R to X. The least direct gap is 2.24 eV, at X."]}, "run_times": {"this_calculation": ["r²SCAN+rVV10 single point, 2 runs (8 atoms): 5 s (256 k-points) and 6 s (54 k-points, spin-polarised) on 4 vCPUs.", "r²SCAN+rVV10 relaxation (8 atoms, 54 k-points, 5 steps): 6 s on 4 vCPUs (AMD EPYC 9R45).", "r²SCAN+rVV10 single point with band energies, 3 runs (8 atoms, 54 k-points): from 5 s (bands at 14 k-points) to 12 s (bands at 36 k-points) on 4 vCPUs, summing to 26 s.", "Together these used 2.9 vCPU-minutes."]}}